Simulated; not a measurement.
{"formula": "Rb2Li2NpSe4", "space_group": "C2/m", "property": "altermagnetism and spin splitting", "method": {"name": "r²SCAN+rVV10", "program": "dft", "known_error": "Its classing of a given order agreed with a second analysis for all 137 antiferromagnets in our tests, so it is as sure as the calculated order and structure."}, "notes": ["These values belong to the calculated collinear order, which may well not be the real one, and another order would have others.", "The values leave out spin–orbit coupling.", "The remaining notes are on the crystal's structure and ground state.", "A partly filled 5f shell has several states in r²SCAN, and a calculation can end in one that is up to 0.1 eV per atom above the lowest, with another gap and another ranking of the magnetic orders.", "The moments on neptunium are the spins alone, without the orbital moment, which opposes the spin and is usually as large or larger. The real moments on neptunium, and their order, may be quite different, or they may vanish.", "r²SCAN puts the filled 5f levels of neptunium too high and the empty ones too low, so the real gap may be much wider than r²SCAN's.", "With spin–orbit coupling a gap in r²SCAN+rVV10 is usually too narrow, so it needn't be nearer the real one than the gap without.", "r²SCAN+rVV10 can choose the wrong magnetic order, or give one to a crystal that really has none."], "structure": {"cell": {"a": 15.427, "b": 4.256, "c": 7.903, "beta": 109.72}, "sites": [["Rb", "4i", 0.1377, 0, 0.5631], ["Li", "4i", 0.318, 0, 0.0125], ["Np", "2a", 0, 0, 0], ["Se", "4i", 0.1931, 0, 0.1663], ["Se", "4i", 0.483, 0, 0.2301]], "relaxed_in": "r²SCAN+rVV10", "starting_structure": "a calculated one from the Alexandria database"}, "values": {"is_altermagnet": false, "largest_spin_moment_within_a_sphere_μB": 3.05}, "ground_state": {"method": "r²SCAN+rVV10", "program": "dft", "energy_above_hull_meV_per_atom": 0, "magnetic_order": "antiferromagnetic"}, "notes_on_the_results": {"notes": ["In the calculated order, spins are opposed in all of the Np–Np pairs at 4.26 Å. The real crystal's pattern can be another.", "It isn't an altermagnet, since a translation takes one spin's atoms to the other's, which makes the two spins' bands the same at every k-point. None of the orders that were searched is one."]}}